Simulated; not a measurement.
{"formula": "Cu2GeSe3", "space_group": "Imm2", "property": "surface energy and work function", "of": {"face": "(0 1 0)", "termination": "CuSe, with GeSe at 1.98 Å beneath it as cut"}, "method": {"name": "r²SCAN on a slab", "program": "dft", "known_error": "In our r²SCAN tests, work functions were 0.2 eV too low on average and up to 0.7 (37 faces of 16 crystals), and five elements' mean surface energies within 21% of measurement; compounds' are untested."}, "notes": ["The surface stress is rough: in our test on one face of a metal, it went from 0.8 to 1.9 N/m with the mesh and the thickness.", "The cut breaks 9.1 Cu–Se (2.40 Å) bonds per nm², for the two new faces together.", "The slab is bare and stoichiometric. A learned potential (PET-OMat) chose its cut and starting positions, from which r²SCAN relaxed it. A reconstruction may have been missed, and no other thickness was tried.", "The remaining notes are on the crystal's structure and ground state.", "r²SCAN puts Cu's and Ag's filled d levels too high, so such a compound's gap is typically 0.6 to 1.1 eV too narrow, and can close."], "caution": "Some of these results are doubtful; see the notes after them.", "values": {"surface_energy_J_per_m2": 0.33, "work_function_eV": 4.79, "tensile_surface_stress_averaged_over_directions_N_per_m": -0.2, "outer_atoms_move_out_from_slab_middle_A": {"Cu": -0.54, "Se": 0.05}}, "structure": {"cell": {"a": 3.986, "b": 11.728, "c": 5.537}, "sites": [["Cu", "4d", 0, 0.3327, 0], ["Ge", "2a", 0, 0, 0.0292], ["Se", "2b", 0, 0.5, 0.2548], ["Se", "4d", 0, 0.1698, 0.2629]], "relaxed_in": "r²SCAN", "starting_structure": "a calculated one from the Materials Project", "slab": {"atoms": 18, "thickness_A": 17.6, "surface_cell": {"a": 3.99, "b": 5.54, "gamma": 90.0}}}, "ground_state": {"method": "r²SCAN", "program": "dft", "energy_above_hull_meV_per_atom": 12, "magnetic_order": "none"}, "notes_on_the_results": {"notes": ["The atoms of so soft a crystal can stay where the learned potential left them, with forces under the limit, so the outer atoms' moves are unsure."]}, "run_times": {"this_property": ["The learned potential PET-OMat, first guess at the structure, which DFT may not use (6 atoms): 11 s on 4 vCPUs (AMD EPYC).", "The learned potential PET-OMat, screening and relaxations of candidate slabs, 3 runs (at most 112 atoms): from 37 s (1 face) to 4.3 min (14 faces) on 16 vCPUs, summing to 5.9 min.", "r²SCAN relaxation in a fixed cell, 3 runs (cell with vacuum): from 1.9 min (18 atoms, 70 k-points, 4 steps) to 14 min (36 atoms, 30 k-points, 5 steps) on 16 vCPUs, summing to 19 min.", "r²SCAN single point, 5 runs: from 39 s (6 atoms, 1,680 k-points) to 5.2 min (36 atoms, 56 k-points, cell with vacuum) on 16 vCPUs, summing to 9.5 min.", "r²SCAN single point (6 atoms, 1,344 k-points): 2.6 min on 4 vCPUs (Intel Xeon).", "Together these used 9.4 vCPU-hours.", "These runs were for 3 cuts of its faces together."]}}